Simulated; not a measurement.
{"formula": "HfZrO4", "space_group": "P-4m2", "property": "spin–orbit splittings at the band edges", "method": {"name": "r²SCAN with spin–orbit coupling", "program": "dft", "known_error": "In our tests on 11 semiconductors with no atom heavier than tellurium, r²SCAN's split-off energies were typically 5% under the measured ones (in Carrier and Wei, arXiv:cond-mat/0403409), while its gaps are usually too narrow, and its spin splittings have had only one test against measurement (Sakano et al., arXiv:1205.3005)."}, "notes": ["The bands, and so the gap, were made self-consistent with spin–orbit coupling, with no atom moved.", "Coordinates of k are in the reciprocal axes of the conventional cell.", "The remaining notes are on the crystal's structure and ground state.", "The gap in r²SCAN is typically 20 to 30% too narrow, by our tests."], "values": {"r²SCAN_gap_without_the_coupling_eV": 4.85, "r²SCAN_gap_with_the_coupling_eV": 4.84, "valence_top_at": "near k = (0.22, 0.22, 0)", "conduction_bottom_at": "Γ", "valence_spin_splitting_meV": 15, "conduction_spin_splitting_meV": 0, "conduction_spin_splitting_coefficient_α_eV_Å": "under 0.05"}, "structure": {"cell": {"a": 3.589, "c": 5.215}, "sites": [["Hf", "1a", 0, 0, 0], ["Zr", "1c", 0.5, 0.5, 0.5], ["O", "2g", 0, 0.5, 0.1951], ["O", "2g", 0, 0.5, 0.6979]], "relaxed_in": "r²SCAN", "starting_structure": "an ordered model of a disordered alloy, made by putting other elements into a structure from the Materials Project or the Crystallography Open Database and relaxing it with the learned potential PET-OMat"}, "ground_state": {"method": "r²SCAN", "program": "dft", "energy_above_hull_meV_per_atom": 38, "magnetic_order": "none"}, "notes_on_the_results": {"notes": ["Without the coupling, neither edge is a threefold level that lies clear of the other bands, so no split-off energy is given.", "Spins at the valence edge: the band's two branches lie 15 meV apart. The edge is a valley away from the k-points at which time reversal makes them meet, so it has no linear coefficient.", "Spins at the conduction edge: the band's two branches lie within 1 meV of each other. Near Γ they have no splitting that is linear in k, or one with a coefficient under 0.05 eV Å."]}, "run_times": {"this_property": ["r²SCAN+SOC single point with band energies (6 atoms, 150 k-points, with a search for the band edges over many further k-points): 7 s on 16 vCPUs (AMD EPYC)."]}}